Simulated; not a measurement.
{"formula": "LaCu2Zn", "space_group": "R-3m", "property": "relaxed structure and formation energy", "method": {"name": "r²SCAN", "program": "dft", "known_error": "On alloys and other crystals with few anions or none in our tests, it missed measured formation enthalpies by 0.05 eV per atom and volumes by 1.5% on average. Its competing phases and elements may have used any of our builds. Put on one zero, their energies agreed within 0.13 meV per atom in nine of ten, but about one magnetic run in fifty ended in another state."}, "notes": ["A learned potential took the relaxation's first steps, and DFT finished it. No distortion of lower symmetry was looked for, except any that an order of spins or orbitals brings, so the crystal may be unstable against one.", "The hull is built from a list of measured and predicted phases of these elements, in the same method. Most of those were relaxed by a learned potential and then loosely by DFT, which in a few left the potential's cell as it was.", "In our tests the cohesive energies of 22 transition metals missed by 0.4 eV per atom on average, and a compound carries its elements' errors in proportion.", "The states at the Fermi level are averaged over about 0.1 eV.", "The formation energy is relative to double hcp La, fcc Cu and hcp Zn."], "caution": "Some of these results are doubtful; see the notes after them.", "structure": {"cell": {"a": 4.285, "c": 14.569}, "sites": [["La", "3a", 0, 0, 0], ["Cu", "6c", 0, 0, 0.1975], ["Zn", "3b", 0, 0, 0.5]], "relaxed_in": "r²SCAN", "before_relaxation": {"source": "a calculated one from the Alexandria database", "space_group": "R-3m", "cell": {"a": 4.346, "c": 14.416}, "sites": [["La", "3a", 0, 0, 0], ["Cu", "6c", 0, 0, 0.2008], ["Zn", "3b", 0, 0, 0.5]]}}, "values": {"formation_energy_eV_per_atom": -0.235, "energy_above_hull_meV_per_atom": 19, "cohesive_energy_eV_per_atom": 3.53, "band_gap_eV": 0.0, "states_at_fermi_level_per_eV_per_atom": 0.62, "unenhanced_sommerfeld_coefficient_mJ_per_K2_per_mol_of_atoms": 1.47, "density_g_per_cm3": 7.13, "volume_Å3_per_atom": 19.3, "magnetic_order": "none", "dimensions_of_bonding": 3, "is_polar": false, "nearest_neighbours_Å": {"Cu–Zn": 2.51, "La–Cu": 2.88}, "neighbours": {"La": "8 Cu (2 at 2.88 and 6 at 3.17 Å) and 6 Zn at 3.47 Å", "Cu": "3 Zn at 2.51 Å, 3 Cu at 2.63 Å and 4 La (1 at 2.88 and 3 at 3.17 Å)", "Zn": "6 Cu at 2.51 Å and 6 La at 3.47 Å [distorted icosahedron]"}, "lowest_mixture_of_other_formulas": [{"formula": "LaCu2", "space_group": "P6/mmm", "share_of_atoms": 0.5, "formation_energy_eV_per_atom": -0.195, "structure_is_from": "the Materials Project"}, {"formula": "LaCu2Zn3", "space_group": "P6/mmm", "share_of_atoms": 0.5, "formation_energy_eV_per_atom": -0.313, "structure_is_by_analogy": true}], "energy_above_that_mixture_meV_per_atom": 19}, "notes_on_the_results": {"notes": ["Another structure of this formula, one built by analogy with a form of LaMgCu₂, in space group P6_3/mmc, lies 2 meV per atom below the crystal, which counts as a tie, and has nearly the same volume.", "No lower state came from starting with parallel or opposed spins."]}, "run_times": {"relaxation_and_ground_state": ["The learned potential PET-MAD, first guess at the structure, which DFT may not use (4 atoms): 11 s on 4 vCPUs (AMD EPYC).", "r²SCAN single point, 8 runs: from 6 s (4 atoms, 448 k-points, light settings) to 29 s (8 atoms, 224 k-points, spin-polarised, light settings) on 4 vCPUs (Intel Xeon), summing to 1.8 min.", "r²SCAN single point (8 atoms, 256 k-points, spin-polarised, light settings): 6 s on 16 vCPUs (AMD EPYC).", "r²SCAN relaxation (4 atoms, 675 k-points, 5 steps): 9 s on 4 vCPUs (Intel Xeon).", "r²SCAN relaxation (4 atoms, 3,125 k-points, 5 steps): 19 s on 16 vCPUs (Intel Xeon).", "r²SCAN single point with band energies (4 atoms, 675 k-points, bands at 292 k-points): 18 s on 4 vCPUs (Intel Xeon).", "Together these used 16 vCPU-minutes."]}}